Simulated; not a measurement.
{"formula": "La2Rh9B6", "space_group": "P6/mmm", "property": "relaxed structure and formation energy", "method": {"name": "r²SCAN", "program": "dft", "known_error": "On alloys and other crystals with few anions or none in our tests, it missed measured formation enthalpies by 0.05 eV per atom and volumes by 1.5% on average. Its competing phases and elements may have used any of our builds. Put on one zero, their energies agreed within 0.13 meV per atom in nine of ten, but about one magnetic run in fifty ended in another state."}, "notes": ["A learned potential took the relaxation's first steps, and DFT finished it. No distortion of lower symmetry was looked for, except any that an order of spins or orbitals brings, so the crystal may be unstable against one.", "The hull is built from a list of measured and predicted phases of these elements, in the same method. Most of those were relaxed by a learned potential and then loosely by DFT, which in a few left the potential's cell as it was.", "In our tests the cohesive energies of 22 transition metals missed by 0.4 eV per atom on average, and a compound carries its elements' errors in proportion.", "The states at the Fermi level are averaged over about 0.1 eV.", "A label such as Rh1 counts that element's sites, in the structure's order.", "The formation energy is relative to double hcp La, fcc Rh and α-rhombohedral B.", "Our list of phases has no other structure of this formula, so none was compared.", "The relaxed crystal is itself among the listed phases, one from the Materials Project."], "structure": {"cell": {"a": 5.655, "c": 8.514}, "sites": [["La", "2e", 0, 0, 0.2141], ["Rh", "3f", 0.5, 0, 0], ["Rh", "6i", 0.5, 0, 0.3369], ["B", "2d", "1/3", "2/3", 0.5], ["B", "4h", "1/3", "2/3", 0.1662]], "relaxed_in": "r²SCAN", "before_relaxation": {"source": "a calculated one from the Materials Project", "space_group": "P6/mmm", "cell": {"a": 5.657, "c": 8.517}, "sites": [["La", "2e", 0, 0, 0.2136], ["Rh", "3f", 0.5, 0, 0], ["Rh", "6i", 0.5, 0, 0.3369], ["B", "2d", "1/3", "2/3", 0.5], ["B", "4h", "1/3", "2/3", 0.166]]}}, "values": {"formation_energy_eV_per_atom": -0.709, "energy_above_hull_meV_per_atom": 0, "cohesive_energy_eV_per_atom": 6.24, "band_gap_eV": 0.0, "states_at_fermi_level_per_eV_per_atom": 0.22, "unenhanced_sommerfeld_coefficient_mJ_per_K2_per_mol_of_atoms": 0.52, "density_g_per_cm3": 8.94, "volume_Å3_per_atom": 13.87, "magnetic_order": "none", "dimensions_of_bonding": 3, "is_polar": false, "nearest_neighbours_Å": {"Rh–B": 2.14, "La–Rh": 3.01}, "neighbours": {"La": "12 Rh (6 at 3.01 and 6 at 3.36 Å), 6 B at 3.29 Å and 1 La at 3.65 Å", "Rh1": "4 B at 2.16 Å, 6 Rh (4 at 2.83 and 2 at 2.87 Å) and 4 La at 3.36 Å", "Rh2": "4 B (2 at 2.14 and 2 at 2.19 Å), 6 Rh (1 at 2.78, 4 at 2.83 and 1 at 2.87 Å) and 2 La at 3.01 Å", "B1": "6 Rh at 2.14 Å", "B2": "6 Rh (3 at 2.16 and 3 at 2.19 Å) and 3 La at 3.29 Å"}, "lowest_mixture_of_other_formulas": [{"formula": "LaRh3B2", "space_group": "P6/mmm", "share_of_atoms": 0.565, "formation_energy_eV_per_atom": -0.722, "structure_is_from": "the Materials Project"}, {"formula": "Rh5B4", "space_group": "P6_3/mmc", "share_of_atoms": 0.318, "formation_energy_eV_per_atom": -0.413, "structure_is_from": "the Materials Project"}, {"formula": "LaRh3B", "space_group": "Pm-3m", "share_of_atoms": 0.118, "formation_energy_eV_per_atom": -0.733, "structure_is_from": "the Materials Project"}], "energy_above_that_mixture_meV_per_atom": -84}, "notes_on_the_results": {"notes": ["No lower state came from starting with parallel spins."]}, "run_times": {"relaxation_and_ground_state": ["The learned potential PET-MAD, first guess at the structure, which DFT may not use (17 atoms): 14 s on 4 vCPUs (Intel Xeon).", "r²SCAN single point, 5 runs (17 atoms): from 11 s (196 k-points, light settings) to 28 s (196 k-points, spin-polarised, light settings) on 4 vCPUs (Intel Xeon), summing to 1.7 min.", "r²SCAN relaxation (17 atoms, 245 k-points, 4 steps): 9 s on 16 vCPUs (Intel Xeon).", "r²SCAN single point with band energies (17 atoms, 245 k-points, bands at 95 k-points): 11 s on 16 vCPUs (AMD EPYC).", "Together these used 13 vCPU-minutes."]}}